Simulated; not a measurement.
{"formula": "YbIn3", "space_group": "Pm-3m", "property": "vacancy", "of": {"defect": "Yb vacancy", "charge": 0}, "method": {"name": "r²SCAN supercell, relaxed in a fixed cell", "program": "dft", "known_error": "In 25 pure metals the vacancy's energy was 0.3 eV from the measured one on average and up to 1.1 eV off; no alloy or metallic compound was checked, and of magnetic compounds only two oxides, whose O vacancies were 0.3 and 0.9 eV too high."}, "notes": ["It is in a supercell of 48 atoms that repeats every 11.3 Å.", "In the compound the chemical potential of Yb is at most its element's, and wherever it is lower, the vacancy costs less by as much.", "The values leave out spin–orbit coupling.", "The remaining notes are on the crystal's structure and ground state.", "r²SCAN binds trivalent Yb too weakly, by about 0.6 eV for each Yb atom beyond its usual error, and divalent YbCl₂ by 0.4, in our tests against measurement. It also puts Yb's filled 4f levels too high, which narrows the gap of a compound of divalent Yb or closes it."], "caution": "The crystal's structure or ground state is in some doubt; see the notes after the results.", "structure": {"cell": {"a": 4.605}, "sites": [["Yb", "1a", 0, 0, 0], ["In", "3c", 0, 0.5, 0.5]], "relaxed_in": "r²SCAN", "starting_structure": "a measured one from the Crystallography Open Database"}, "values": {"formation_energy_with_its_atom_put_in_its_element_eV": 2.24, "the_same_with_no_atom_moved_eV": 2.45, "element_as": "fcc Yb (space group Fm-3m)", "change_of_net_moment_muB": 0.0}, "ground_state": {"method": "r²SCAN", "program": "dft", "energy_above_hull_meV_per_atom": 0, "magnetic_order": "none"}, "notes_on_the_results": {"notes": ["Relaxing moves the nearest atoms: 12 In by 0.10 Å inwards on average.", "A learned potential (PET-OMat) gave DFT its first guess, and found no other low minimum by pushing the atoms around this vacancy.", "The remaining notes are on the crystal's structure and ground state.", "Learned potentials relaxed some other structures of this formula and put them higher, and DFT didn't calculate them, so one may still be lower.", "Spin–orbit coupling takes the ground state's density of states at the Fermi level from 0.40 to 0.54 per eV per atom."]}, "run_times": {"this_property": ["The learned potential PET-OMat, relaxations of a supercell with a vacancy (47 atoms, 1 defect position): 20 s on 16 vCPUs (AMD EPYC).", "r²SCAN relaxation in a fixed cell, 2 runs (18 k-points): 4.4 min (48 atoms, 4 steps) and 4.6 min (47 atoms, 3 steps) on 16 vCPUs (AMD EPYC).", "r²SCAN single point, 4 runs (47 atoms): from 2.4 min (18 k-points) to 9.0 min (5×5×5 k-mesh) on 16 vCPUs, summing to 21 min.", "r²SCAN single point, 2 runs (4 atoms): 14 s (216 k-points) and 84 s (1,500 k-points) on 4 vCPUs (Intel Xeon).", "Together these used 8.2 vCPU-hours.", "Its runs, timed or not, include those on the perfect crystal, but not any shared ones behind its element's energy."]}}